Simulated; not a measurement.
{"formula": "EuRh2Ge2", "space_group": "I4/mmm", "property": "magnetic ordering temperature, exchange couplings and magnons", "method": {"name": "r²SCAN+U (U = 5.4 eV on Eu) linear response, with a classical Monte Carlo", "program": "The DFT code and UppASD 6.0.2"}, "notes": ["These values belong to the calculated collinear order, which may well not be the real one, and another order would have others.", "The spins are turned slightly, with all the electrons free to relax, and the energy is mapped on E = −Σ J e·e over pairs of unit vectors, so a positive J favours parallel spins.", "The Curie–Weiss temperature is much rougher than an ordering temperature, and can have the wrong sign where couplings compete.", "A coupling's neighbours are the number of such pairs that an atom of its first site has, on average.", "The remaining notes are on the crystal's structure and ground state.", "r²SCAN puts Eu's filled 4f levels too high, which narrows the gap of a compound of divalent Eu or closes it, and its volume can be 5% too small.", "r²SCAN can choose the wrong magnetic order in a metal."], "caution": "Some of these results are doubtful; see the notes after them.", "structure": {"cell": {"a": 4.163, "c": 10.589}, "sites": [["Eu", "2a", 0, 0, 0], ["Rh", "4d", 0, 0.5, 0.25], ["Ge", "4e", 0, 0, 0.3715]], "relaxed_in": "r²SCAN", "starting_structure": "a calculated one from the Materials Project"}, "values": {"curie_temperature_K": 6.7, "mean_field_temperature_K": 9.0, "curie_weiss_temperature_K": 9.0, "model_keeps_the_order": true, "magnon_bandwidth_meV": 1.5, "mean_spins_with_what_they_induce_μB": {"Eu": 7.09}, "chief_couplings": [{"pair": "Eu–Eu", "distance_Å": 4.16, "neighbours": 4, "J_meV": -0.19}, {"pair": "Eu–Eu", "distance_Å": 5.89, "neighbours": 4, "J_meV": 0.47}, {"pair": "Eu–Eu", "distance_Å": 6.06, "neighbours": 8, "J_meV": -0.07}, {"pair": "Eu–Eu", "distance_Å": 8.33, "neighbours": 4, "J_meV": -0.21}, {"pair": "Eu–Eu", "distance_Å": 8.45, "neighbours": 16, "J_meV": -0.03}, {"pair": "Eu–Eu", "distance_Å": 9.31, "neighbours": 8, "J_meV": 0.08}]}, "measured": ["Measured: Curie-Weiss temperature 13 K."], "ground_state": {"method": "r²SCAN", "program": "dft", "energy_above_hull_meV_per_atom": 0, "magnetic_order": "ferromagnetic", "kind_of_order_is_decided_in_this_method": false}, "notes_on_the_results": {"notes": ["Europium's couplings are weak, so they can be sensitive to the PAW data, to the U, and to the orbitals on which that acts, which here are orthogonalised pseudo-atomic ones.", "In this calculation it is a metal.", "All of one atom's couplings add up to: Eu +2.32 meV. The model fades them out between 12 and 24 Å, and each sum is of the faded ones, though the chief couplings are given whole. Couplings that aren't listed change these sums markedly.", "In the model this order is stable against every small turn, so no spiral, canting or other order lies lower.", "Couplings that oppose this order cancel 60% of those that favour it. The Monte Carlo's figure is sensitive to errors in that share.", "The magnons are from linear spin-wave theory without anisotropy, and the stiffness D of ħω = Dq² is 17 meV Å², the geometric mean of three principal values that run from 14 to 24. That is an exchange stiffness A of 0.51 pJ/m. But the long waves depend too much on distant couplings for that to be given as a value. The higher magnons would be broadened by the electrons' spin flips.", "The response is on a k-mesh of 1,125 points, with a smearing of 0.1 eV.", "A metal's distant couplings converge slowly. In our test on 142 metals of up to 16 atoms, by the force theorem, a k-mesh 1.5 times as fine, with the couplings faded out by 36 Å, changed the mean-field temperature by a median 1%. It changed those stiffnesses and magnon speeds that we would give as values by a median 3%, and one in ten by over 14%, and it reversed the order's stability against small turns in 9 of the metals.", "The remaining notes are on the crystal's structure and ground state.", "The magnetic order is undecided, since the lowest states are too close to rank with confidence."]}, "run_times": {"this_property": ["r²SCAN+U single point (5 atoms, 147 k-points, spin-polarised, light settings): 10 s on 4 vCPUs (AMD EPYC).", "r²SCAN+U single point with exchange couplings (5 atoms, 1,125 k-points, spin-polarised): 4.7 min on 8 vCPUs (Intel Xeon).", "UppASD, classical Heisenberg Monte Carlo temperature scan with the model's ground state and spin waves (1 spin and 316 couplings per cell, supercells of some thousands of spins): 5.3 min on 2 vCPUs (AMD EPYC).", "Together these used 49 vCPU-minutes."]}}